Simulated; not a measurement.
{"formula": "C12H11N5O2S", "space_group": "Pc", "property": "orbital make-up of the electronic states", "method": {"name": "r²SCAN+rVV10, with Löwdin's projections of the states", "program": "our DFT code", "known_error": "In our tests on 61 crystals, our DFT code and VASP agreed within 0.05 eV on a centre and 1 point on a share nine times in ten, but another choice of orbitals often changes a share by 10 to 60% of itself, and typically moves a centre by 0.1 eV, or by 0.3 for an early metal's d and 0.7 for a metal's p."}, "notes": ["Our DFT code projects the states on free atoms' orbitals, made orthogonal by Löwdin's method, and our own script averages over energy, so counts and shares are approximate.", "A shell's centre is the mean energy of the middle 80% of its filled states, over all its element's atoms, and its marks are the means around their 10% and 90% points. Its count includes its share of the bonds, so a formally empty shell has one too.", "Energies are from the valence-band top, and states are counted down to −12 eV. A shell may have gaps between its marks, so its centre is a mean and needn't be a level. Weight in a distant band can pull a mark far out, and the centre too.", "The shares of the highest filled and the lowest empty state are means over any states that are degenerate with them. Those within 0.3 eV can differ, since a flatter band nearby can outweigh that state.", "The rest of the states lies in shells that aren't named, such as most elements' outer s, or in no orbital, as between the atoms."], "caution": "Some of these results are doubtful; see the notes after them.", "structure": {"cell": {"a": 7.097, "b": 8.888, "c": 10.066, "beta": 105.77}, "sites": [["C", "2a", 0, 0.0115, 0], ["C", "2a", 0.0085, 0.1364, 0.9169], ["C", "2a", 0.262, 0.3111, 0.8763], ["C", "2a", 0.6292, 0.3928, 0.1743], ["C", "2a", 0.6754, 0.0903, 0.7844], ["C", "2a", 0.6692, 0.0313, 0.3706], ["C", "2a", 0.7653, 0.3036, 0.1326], ["C", "2a", 0.8443, 0.1754, 0.8089], ["C", "2a", 0.83, 0.0708, 0.4785], ["C", "2a", 0.8468, 0.4386, 0.3848], ["C", "2a", 0.9493, 0.2871, 0.223], ["C", "2a", 0.9936, 0.3576, 0.351], ["H", "2a", 0.0589, 0.2175, 0.1969], ["H", "2a", 0.1372, 0.3454, 0.4226], ["H", "2a", 0.1268, 0.0213, 0.5819], ["H", "2a", 0.2551, 0.2173, 0.0562], ["H", "2a", 0.3687, 0.5045, 0.1215], ["H", "2a", 0.4888, 0.4604, 0.8952], ["H", "2a", 0.5471, 0.121, 0.7028], ["H", "2a", 0.7254, 0.2497, 0.0324], ["H", "2a", 0.8239, 0.1673, 0.5421], ["H", "2a", 0.8482, 0.2745, 0.7478], ["H", "2a", 0.8725, 0.4915, 0.4856], ["O", "2a", 0.3662, 0.1028, 0.2372], ["O", "2a", 0.4737, 0.2053, 0.4393], ["N", "2a", 0.1778, 0.2233, 0.9549], ["N", "2a", 0.4073, 0.4007, 0.9487], ["N", "2a", 0.4415, 0.4167, 0.0905], ["N", "2a", 0.4927, 0.1192, 0.3483], ["N", "2a", 0.6675, 0.4568, 0.2994], ["S", "2a", 0.2018, 0.3077, 0.7031]], "relaxed_in": "r²SCAN+rVV10", "starting_structure": "a measured one from the Crystallography Open Database"}, "values": {"filled_shells": {"C 2p": {"electrons_per_atom": 2.7, "centre_eV": -5.36, "lower_mark_eV": -10.1, "upper_mark_eV": -1.5}, "H 1s": {"electrons_per_atom": 0.6, "centre_eV": -6.64, "lower_mark_eV": -10.5, "upper_mark_eV": -3.6}, "O 2p": {"electrons_per_atom": 4.4, "centre_eV": -4.11, "lower_mark_eV": -8.9, "upper_mark_eV": -1.9}, "N 2p": {"electrons_per_atom": 3.2, "centre_eV": -5.97, "lower_mark_eV": -10.2, "upper_mark_eV": -1.0}, "S 3p": {"electrons_per_atom": 4.4, "centre_eV": -1.35, "lower_mark_eV": -4.9, "upper_mark_eV": -0.2}}, "shares_within_0.3_eV_of_the_valence_band_top_percent": {"S 3p": 40, "N 2p": 31, "C 2p": 25, "H 1s": 1, "O 2p": 1, "the rest": 2}, "shares_within_0.3_eV_of_the_conduction_band_bottom_percent": {"O 2p": 40, "N 2p": 29, "C 2p": 27, "S 3p": 2, "H 1s": 1, "the rest": 3}, "shares_of_the_highest_filled_state_percent": {"S 3p": 38, "N 2p": 34, "C 2p": 25, "H 1s": 1, "the rest": 2}, "shares_of_the_lowest_empty_state_percent": {"O 2p": 39, "C 2p": 28, "N 2p": 28, "S 3p": 1, "H 1s": 1, "the rest": 3}}, "ground_state": {"method": "r²SCAN+rVV10", "program": "our DFT code", "energy_above_hull_meV_per_atom": 323, "magnetic_order": "none"}, "notes_on_the_results": {"notes": ["What a shell has below the lowest energy that is counted, as in the 2s bands of N, O and F, is left out, so its count can be short. That limit may run through a band here, so the marks and centres of C 2p, H 1s and N 2p may depend on it.", "The remaining notes are on the crystal's structure and ground state.", "In our tests on crystals of molecules, so narrow a gap in r²SCAN+rVV10 was typically 25 to 40% narrower than HSE06's, which may itself be too narrow."]}, "run_times": {"this_property": ["Our DFT code, r²SCAN+rVV10 single point with density of states (62 atoms, 36 k-points, 336-point k-mesh for the density of states): 5.2 min on 16 vCPUs (Intel Xeon)."]}}